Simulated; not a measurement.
{"series": "Ions by the loss of SiH3 from Se(SiH3)X, in the gas", "what_changes": "the ligand X", "about": "These values are gathered from the members' own records, and the series may have further members that aren't given here. A pair of members is compared in the methods that have both. The methods disagree on it if two put it in opposite orders, each by more than any stated margin, and it's otherwise too close to tell if one is within that margin. Signs are counted likewise. A percentage is null where the mean size is within the margin. Agreement between methods doesn't show that they're right.", "quantities": [{"quantity": "the threshold at 0 K of dissociative attachment, with the electron on what is lost, in eV", "methods_and_checks": ["A threshold is the least energy that an electron has to bring for the parts at rest, with no barrier or resonance calculated, and a negative one means that the step gives out energy. Single points in PySCF, in a triple-zeta basis with diffuse functions (quadruple zeta for CCSD(T)), on ωB97X-D3(BJ) structures, with a shared spin–orbit shift and, unless the value is vertical, zero-point energy. A member may never have been made. Each ion has the lowest form that any start reached. Other isomers weren't searched for, and may lie lower. Thresholds of attachment aren't checked against measurements."], "members": [{"member": "e⁻ + SeH(SiH3) → SeH + SiH3⁻ (X = H)", "ωB97M-V": 1.76, "PBE0-D3(BJ)": 1.86, "r²SCAN-D4": 1.84, "B2GP-PLYP-D3(BJ)": 1.94, "CCSD(T)": 1.81}, {"member": "e⁻ + SeMe(SiH3) → SeMe + SiH3⁻ (X = Me)", "ωB97M-V": 1.66, "PBE0-D3(BJ)": 1.75, "r²SCAN-D4": 1.72, "B2GP-PLYP-D3(BJ)": 1.85, "CCSD(T)": 1.73}, {"member": "e⁻ + Se(SiH3)2 → Se(SiH3) + SiH3⁻ (X = SiH3, silyl)", "ωB97M-V": 1.81, "PBE0-D3(BJ)": 1.9, "r²SCAN-D4": 1.85, "B2GP-PLYP-D3(BJ)": 2.01, "CCSD(T)": 1.87}, {"member": "e⁻ + Se(SiH3)Cl → SeCl + SiH3⁻ (X = Cl)", "ωB97M-V": 1.55, "PBE0-D3(BJ)": 1.62, "r²SCAN-D4": 1.58, "B2GP-PLYP-D3(BJ)": 1.74, "CCSD(T)": 1.61}], "agreement": {"margin": 0.05, "all methods": {"on_each_member's_sign": {"agree": 4, "disagree": 0}, "on_each_pair's_order": {"agree": 5, "disagree": 0, "too_close_to_tell": 1}}, "PBE0-D3(BJ) against ωB97M-V": {"on_each_member's_sign": {"agree": 4, "disagree": 0}, "on_each_pair's_order": {"agree": 5, "disagree": 0, "too_close_to_tell": 1}, "mean_difference": 0.0875, "mean_absolute_difference_as_percent_of_the_mean_size": 5.2, "mean_absolute_difference_in_changes_between_members_as_percent_of_their_mean_size": 10.2}, "r²SCAN-D4 against ωB97M-V": {"on_each_member's_sign": {"agree": 4, "disagree": 0}, "on_each_pair's_order": {"agree": 5, "disagree": 0, "too_close_to_tell": 1}, "mean_difference": 0.0525, "mean_absolute_difference_as_percent_of_the_mean_size": 3.1, "mean_absolute_difference_in_changes_between_members_as_percent_of_their_mean_size": 19.3}, "B2GP-PLYP-D3(BJ) against ωB97M-V": {"on_each_member's_sign": {"agree": 4, "disagree": 0}, "on_each_pair's_order": {"agree": 5, "disagree": 0, "too_close_to_tell": 1}, "mean_difference": 0.19, "mean_absolute_difference_as_percent_of_the_mean_size": 11.2, "mean_absolute_difference_in_changes_between_members_as_percent_of_their_mean_size": 6.8}, "CCSD(T) against ωB97M-V": {"on_each_member's_sign": {"agree": 4, "disagree": 0}, "on_each_pair's_order": {"agree": 5, "disagree": 0, "too_close_to_tell": 1}, "mean_difference": 0.06, "mean_absolute_difference_as_percent_of_the_mean_size": 3.5, "mean_absolute_difference_in_changes_between_members_as_percent_of_their_mean_size": 6.8}}}, {"quantity": "the threshold at 0 K of dissociative ionisation, in eV", "methods_and_checks": ["A threshold is the least energy that an electron has to bring for the parts at rest, with no barrier or resonance calculated, and a negative one means that the step gives out energy. Single points in PySCF, in a triple-zeta basis with diffuse functions (quadruple zeta for CCSD(T)), on ωB97X-D3(BJ) structures, with a shared spin–orbit shift and, unless the value is vertical, zero-point energy. A member may never have been made. Each ion has the lowest form that any start reached. Other isomers weren't searched for, and may lie lower. The check that follows covers only the members that are marked as within it. On 16 measured thresholds of dissociative ionisation (of halomethanes, three hydrides and three carbonyls), ωB97M-V is off by a mean of 0.25 eV (2.1%), which passes the limit of 3% that was set beforehand, as do its trends."], "members": [{"member": "e⁻ + SeH(SiH3) → SeH⁺ + SiH3 + 2 e⁻ (X = H)", "ωB97M-V": 12.98, "PBE0-D3(BJ)": 12.96, "r²SCAN-D4": 12.93, "B2GP-PLYP-D3(BJ)": 12.9, "CCSD(T)": 12.93}, {"member": "e⁻ + SeMe(SiH3) → SeMe⁺ + SiH3 + 2 e⁻ (X = Me)", "ωB97M-V": 11.95, "PBE0-D3(BJ)": 11.87, "r²SCAN-D4": 11.8, "B2GP-PLYP-D3(BJ)": 11.91, "CCSD(T)": 11.96}, {"member": "e⁻ + Se(SiH3)2 → Se(SiH3)⁺ + SiH3 + 2 e⁻ (X = SiH3, silyl)", "ωB97M-V": 12.34, "PBE0-D3(BJ)": 12.29, "r²SCAN-D4": 12.24, "B2GP-PLYP-D3(BJ)": 12.3, "CCSD(T)": 12.34}, {"member": "e⁻ + Se(SiH3)Cl → SeCl⁺ + SiH3 + 2 e⁻ (X = Cl)", "ωB97M-V": 12.33, "PBE0-D3(BJ)": 12.21, "r²SCAN-D4": 12.08, "B2GP-PLYP-D3(BJ)": 12.25, "CCSD(T)": 12.31}], "agreement": {"margin": 0.05, "all methods": {"on_each_member's_sign": {"agree": 4, "disagree": 0}, "on_each_pair's_order": {"agree": 5, "disagree": 0, "too_close_to_tell": 1}}, "PBE0-D3(BJ) against ωB97M-V": {"on_each_member's_sign": {"agree": 4, "disagree": 0}, "on_each_pair's_order": {"agree": 5, "disagree": 0, "too_close_to_tell": 1}, "mean_difference": -0.0675, "mean_absolute_difference_as_percent_of_the_mean_size": 0.5, "mean_absolute_difference_in_changes_between_members_as_percent_of_their_mean_size": 10.6}, "r²SCAN-D4 against ωB97M-V": {"on_each_member's_sign": {"agree": 4, "disagree": 0}, "on_each_pair's_order": {"agree": 5, "disagree": 0, "too_close_to_tell": 1}, "mean_difference": -0.137, "mean_absolute_difference_as_percent_of_the_mean_size": 1.1, "mean_absolute_difference_in_changes_between_members_as_percent_of_their_mean_size": 21.0}, "B2GP-PLYP-D3(BJ) against ωB97M-V": {"on_each_member's_sign": {"agree": 4, "disagree": 0}, "on_each_pair's_order": {"agree": 5, "disagree": 0, "too_close_to_tell": 1}, "mean_difference": -0.06, "mean_absolute_difference_as_percent_of_the_mean_size": 0.5, "mean_absolute_difference_in_changes_between_members_as_percent_of_their_mean_size": 5.2}, "CCSD(T) against ωB97M-V": {"on_each_member's_sign": {"agree": 4, "disagree": 0}, "on_each_pair's_order": {"agree": 5, "disagree": 0, "too_close_to_tell": 1}, "mean_difference": -0.015, "mean_absolute_difference_as_percent_of_the_mean_size": 0.2, "mean_absolute_difference_in_changes_between_members_as_percent_of_their_mean_size": 6.5}}}, {"quantity": "the threshold at 0 K of dissociative attachment, with the electron on what remains, in eV", "methods_and_checks": ["A threshold is the least energy that an electron has to bring for the parts at rest, with no barrier or resonance calculated, and a negative one means that the step gives out energy. Single points in PySCF, in a triple-zeta basis with diffuse functions (quadruple zeta for CCSD(T)), on ωB97X-D3(BJ) structures, with a shared spin–orbit shift and, unless the value is vertical, zero-point energy. A member may never have been made. Each ion has the lowest form that any start reached. Other isomers weren't searched for, and may lie lower. Thresholds of attachment aren't checked against measurements."], "members": [{"member": "e⁻ + SeH(SiH3) → SeH⁻ + SiH3 (X = H)", "ωB97M-V": 1.14, "PBE0-D3(BJ)": 1.09, "r²SCAN-D4": 0.99, "B2GP-PLYP-D3(BJ)": 1.12, "CCSD(T)": 1.06}, {"member": "e⁻ + SeMe(SiH3) → SeMe⁻ + SiH3 (X = Me)", "ωB97M-V": 1.45, "PBE0-D3(BJ)": 1.43, "r²SCAN-D4": 1.33, "B2GP-PLYP-D3(BJ)": 1.45, "CCSD(T)": 1.38}, {"member": "e⁻ + Se(SiH3)2 → Se(SiH3)⁻ + SiH3 (X = SiH3, silyl)", "ωB97M-V": 0.66, "PBE0-D3(BJ)": 0.61, "r²SCAN-D4": 0.47, "B2GP-PLYP-D3(BJ)": 0.67, "CCSD(T)": 0.58}, {"member": "e⁻ + Se(SiH3)Cl → SeCl⁻ + SiH3 (X = Cl)", "ωB97M-V": 0.6, "PBE0-D3(BJ)": 0.59, "r²SCAN-D4": 0.51, "B2GP-PLYP-D3(BJ)": 0.61, "CCSD(T)": 0.54}], "agreement": {"margin": 0.05, "all methods": {"on_each_member's_sign": {"agree": 4, "disagree": 0}, "on_each_pair's_order": {"agree": 5, "disagree": 0, "too_close_to_tell": 1}}, "PBE0-D3(BJ) against ωB97M-V": {"on_each_member's_sign": {"agree": 4, "disagree": 0}, "on_each_pair's_order": {"agree": 5, "disagree": 0, "too_close_to_tell": 1}, "mean_difference": -0.0325, "mean_absolute_difference_as_percent_of_the_mean_size": 3.4, "mean_absolute_difference_in_changes_between_members_as_percent_of_their_mean_size": 5.0}, "r²SCAN-D4 against ωB97M-V": {"on_each_member's_sign": {"agree": 4, "disagree": 0}, "on_each_pair's_order": {"agree": 5, "disagree": 0, "too_close_to_tell": 1}, "mean_difference": -0.137, "mean_absolute_difference_as_percent_of_the_mean_size": 14.3, "mean_absolute_difference_in_changes_between_members_as_percent_of_their_mean_size": 10.9}, "B2GP-PLYP-D3(BJ) against ωB97M-V": {"on_each_member's_sign": {"agree": 4, "disagree": 0}, "on_each_pair's_order": {"agree": 6, "disagree": 0}, "mean_difference": 0.0, "mean_absolute_difference_as_percent_of_the_mean_size": 1.0, "mean_absolute_difference_in_changes_between_members_as_percent_of_their_mean_size": 3.3}, "CCSD(T) against ωB97M-V": {"on_each_member's_sign": {"agree": 4, "disagree": 0}, "on_each_pair's_order": {"agree": 5, "disagree": 0, "too_close_to_tell": 1}, "mean_difference": -0.0725, "mean_absolute_difference_as_percent_of_the_mean_size": 7.5, "mean_absolute_difference_in_changes_between_members_as_percent_of_their_mean_size": 2.3}}}]}